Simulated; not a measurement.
{"formula": "Ca2LaZn9", "space_group": "R-3m", "property": "electric field gradients and quadrupole couplings", "method": {"name": "r²SCAN", "program": "dft", "known_error": "In our tests on 74 crystals, 83 quadrupole couplings of various elements lay typically 10% from the measured ones, and within 25% four times in five, though small ones can be far off."}, "notes": ["The gradients are for atoms at rest. Vzz is the tensor's principal value of largest size. A coupling is the size of eQVzz/h, for the isotope's tabulated quadrupole moment Q (Stone, IAEA, INDC(NDS)-0833, 2021). A site's number counts its element's sites in the structure's order."], "caution": "Some of these results are doubtful; see the notes after them.", "values": {"sites": {"Ca": {"Vzz_1e21_V_per_m2": -0.21, "asymmetry": 0.0, "isotope": "43Ca", "quadrupole_coupling_size_MHz": 0.211, "highest_NQR_line_MHz": 0.045}, "La": {"Vzz_1e21_V_per_m2": 6.08, "asymmetry": 0.0, "Vzz_axis": "along c", "isotope": "139La", "quadrupole_coupling_size_MHz": 30.3, "highest_NQR_line_MHz": 6.49}, "Zn1": {"Vzz_1e21_V_per_m2": null}, "Zn2": {"Vzz_1e21_V_per_m2": -2.65, "asymmetry": 0.0, "isotope": "67Zn", "quadrupole_coupling_size_MHz": 7.82, "highest_NQR_line_MHz": 2.35}, "Zn3": {"Vzz_1e21_V_per_m2": 1.24, "asymmetry": 0.1, "isotope": "67Zn", "quadrupole_coupling_size_MHz": 3.64, "highest_NQR_line_MHz": 1.09}}}, "structure": {"cell": {"a": 5.484, "c": 25.789}, "sites": [["Ca", "6c", 0, 0, 0.1437], ["La", "3a", 0, 0, 0], ["Zn", "3b", 0, 0, 0.5], ["Zn", "6c", 0, 0, 0.335], ["Zn", "18h", 0.164, 0.836, 0.2513]], "relaxed_in": "r²SCAN", "starting_structure": "a calculated one from the Alexandria database"}, "ground_state": {"method": "r²SCAN", "program": "dft", "energy_above_hull_meV_per_atom": 18, "magnetic_order": "none"}, "notes_on_the_results": {"notes": ["In 10²¹ V/m², Vzz comes out as +0.37 (asymmetry 0.00) at Zn1. That isn't given as a value, since it changes much with the k-points.", "At Ca, Zn2 and Zn3, a coarser mesh of k-points may change the gradient by up to a quarter, or by 0.04 × 10²¹ V/m² where it is small."]}, "run_times": {"this_property": ["r²SCAN single point with electric field gradients (12 atoms, 864 k-points): 14 s on 16 vCPUs (AMD EPYC).", "r²SCAN single point with electric field gradients (12 atoms, 500 k-points): 26 s on 4 vCPUs (AMD EPYC).", "Together these used 5.5 vCPU-minutes."]}}